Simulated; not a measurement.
{"fragment": "CH3", "formula": "CH3", "covered_by": "Al*, 10 in the cell, or 9.9 a nm²", "face": "RhAl(110)", "about": "Part of a network of reactions for the thermal atomic layer deposition of RhAl on itself. The slab was cut from the crystal at rev-vdW-DF2's lattice (a = 2.990 Å), and is 6.4 Å thick, with its lowest 50% of atoms held and Al and Rh outermost. In rev-vdW-DF2 it had the lowest surface energy of 8 endings of 5 low-index faces that aren't polar, each in its smallest cell, at chemical potentials midway between those of the film's equilibria with its two neighbouring solids. In rev-vdW-DF2's tests of this slab with Cl, CO and an adatom, a finer k-mesh than the energies' moved an energy of adsorption by up to 0.04 eV (2.3%), a wider cell (where the site was the same) by 0.009 eV (0.5%), and more held layers by 0.06 eV (3.7%), where the percentages are of those energies' mean size.", "method": "Plane-wave PAW DFT in our DFT code. rev-vdW-DF2 made the structures and vibrations, from starts that learned potentials proposed, and r²SCAN+rVV10, optB88-vdW and RPBE are single points on those structures. optB88-vdW is close kin to rev-vdW-DF2, so their agreement shows little. RPBE has no dispersion, so it binds large fragments too weakly, to the slab and to each other. A star marks what is adsorbed. Energies are electronic, with no zero-point energy unless they say so. PET-MAD ran with D3 dispersion. The slab is Al32Rh32, with its lowest 32 atoms held, in a cell of 1.01 nm² by 25 Å, with a dipole correction. Its k-mesh is 2×2 shifted for structures and 3×3 for energies, which are extrapolated from a Gaussian smearing of 0.2 eV. Each energy had a search for lower electronic states. rev-vdW-DF2's also tested for a magnet, and the other methods have spin only where it found one. In a bond or a structure the slab's atoms are marked (s) and the layer's (l), and z is from the slab's highest atom under the layer alone. Atoms count as bonded within 1.22 times the sum of their covalent radii plus 0.1 Å, and hollows of different stacking aren't told apart. Wavenumbers are with the slab held still, so by the reduced mass the stretch of a bond to one of its atoms is too low, by up to about half where that atom is much the lighter. The layer is held still too, so the stretch of a heavy atom's bond to one of its light atoms can be several times too low. The layer serves as the surface. Its atoms stay near their places in the lowest arrangement found in which all touch the slab, and none of the slab's moves by over about 1.8 Å. Each energy is taken against that layer alone. Whatever the equation names is added to the whole layer. Whether such a layer would form, or last at a process's temperature, isn't tested here.", "the_layer_alone_in_rev-vdW-DF2": {"copies_by_their_bonds": {"Al to 2 Al and 2 Rh": 4, "Al to 1 Al and 1 Rh": 2, "Al to 2 Al and 1 Rh": 2, "Al to 1 Al and 2 Rh": 2}, "contacts_of_bonding_length_between_copies": {"Al–Al": 20}}, "known_errors": ["Against 9 binding energies of H, O and small molecules on Ru, Rh and Ir, derived from measurements, the mean absolute error was 0.33 eV (29% of the mean size) in rev-vdW-DF2, 0.49 (43%) in r²SCAN+rVV10, 0.33 (29%) in optB88-vdW and 0.29 (25%) in RPBE. In rev-vdW-DF2, all of them were too strong. RPBE's error is mostly that of NH₃ and two alkanes, which it binds too weakly or not at all. In rev-vdW-DF2, 7 differences between them of over 0.2 eV (0.61 on average) were 25% off, and 100% had the right sign. So rev-vdW-DF2 missed our pass mark (0.2 eV and 25%, with differences under 50% off and 85% right in sign). Trends between faces are barely tested. No measured case had a halogen, a precursor or a large ligand, or was on Mo or a compound.", "That check is of clean faces. Among spectators only two values were checked, water's binding among O on Ru and CO's barrier to burning among O on Rh (with 0.44 of a layer, against the measured 0.5), and the mean absolute error was 0.18 eV (20% of the mean size) in rev-vdW-DF2, 0.33 (37%) in r²SCAN+rVV10, 0.18 (21%) in optB88-vdW and 0.27 (30%) in RPBE. These are too few for a pass.", "A lower arrangement may exist. A fragment that is no step's reactant has seldom had such a start.", "Of 161 random states and tops on covered faces, a search twice as long from another seed found one lower by over 0.1 eV for 29 (18%), by 1.12 eV at most, and only a higher one for 25. It found one for 1 of the 2 that had none.", "In 14 random cases with no spin in the narrower cells, VASP's r²SCAN+rVV10 gave the saddles' heights over their two ends within 0.008 eV of this program's on average (1.0% of their mean size), and 0.04 eV at worst."], "search": "The learned potential PET-MAD relaxed 32 starts, and then 16 changes to the lowest. Another learned potential relaxed the lowest again, with more starts. DFT relaxed 3 of the proposed structures.", "reaction": "CH3(g) → CH3*", "its_energy_eV": {"covered": {"rev-vdW-DF2": -2.81, "r²SCAN+rVV10": -2.76, "optB88-vdW": -2.81, "RPBE": -2.46, "range": "0.35 eV, 13% of their mean size (0.05 eV without RPBE)", "signs": "agree"}, "clean": {"rev-vdW-DF2": -1.93, "r²SCAN+rVV10": -1.9, "optB88-vdW": -1.83, "RPBE": -1.36}}, "rise_from_the_clean_face_eV": {"rev-vdW-DF2": -0.88, "r²SCAN+rVV10": -0.85, "optB88-vdW": -0.98, "RPBE": -1.1, "range": "0.25 eV, 26% of their mean size (0.13 eV without RPBE)", "signs": "agree"}, "in_rev-vdW-DF2": {"bonded": "C to 1 Al", "bonded_on_the_clean_face": "C to 1 Al and 2 Rh", "bonds_to_the_slab_Å": {"C1–Al(l)": [1.97]}, "own_bonds_Å": {"C1–H2": 1.1, "C1–H3": 1.1, "C1–H4": 1.1}, "bader_charge_e": -0.73, "bader_charges_e": {"C1": -0.73, "H2": -0.01, "H3": 0.01, "H4": 0.0}, "work_function_eV": {"the_layer_alone": 4.29, "with_it": 4.34}, "structure_Å": "C1 0.00 0.00 3.79; H2 -1.10 -0.04 3.79; H3 0.37 -0.88 4.34; H4 0.31 0.90 4.34; Al(l) 0.65 -0.02 1.93"}, "run_times": ["a search for a fragment's layers with the learned potential PET-MAD (84 atoms): 952 s on 16 vCPUs (AMD EPYC).", "anneals by molecular dynamics, and relaxations with a learned potential, and not DFT (74 atoms): 125 s on one shared H100.", "relaxations with a learned potential, and not DFT, 2 runs (74 to 78 atoms): 1 to 12 s each on one shared H100.", "rev-vdW-DF2 relaxation of a slab in our DFT code, 8 runs (74 to 78 atoms): 39 to 164 s each on 16 vCPUs (AMD EPYC, Intel Xeon).", "rev-vdW-DF2 single point on a slab in our DFT code, with a search for lower electronic states, 4 runs (74 to 78 atoms): 18 to 298 s each on 16 vCPUs (AMD EPYC, Intel Xeon).", "a search for a fragment's poses with the learned potential PET-MAD (78 atoms): 100 s on 16 vCPUs (AMD EPYC).", "r²SCAN+rVV10 single point on a slab in our DFT code, with a search for lower electronic states, 2 runs (74 to 78 atoms): 104 to 143 s each on 16 vCPUs (AMD EPYC).", "optB88-vdW single point on a slab in our DFT code, with a search for lower electronic states, 2 runs (74 to 78 atoms): 40 to 44 s each on 16 vCPUs (AMD EPYC).", "RPBE single point on a slab in our DFT code, with a search for lower electronic states, 2 runs (74 to 78 atoms): 25 to 56 s each on 16 vCPUs (AMD EPYC, Intel Xeon).", "rev-vdW-DF2 force constants of an adsorbate by finite differences in our DFT code (78 atoms): 313 s on 16 vCPUs (AMD EPYC)."]}